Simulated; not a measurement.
{"formula": "Ca3AsCl3", "space_group": "Pm-3m", "property": "Seebeck coefficient against doping and temperature", "of": {"carriers": "holes"}, "method": {"name": "Boltzmann equation at a constant relaxation time, on r²SCAN's bands with spin–orbit coupling and without rVV10", "program": "Our DFT code and BoltzTraP2 26.3.1", "known_error": "In our only tests with gaps over 1 eV in r²SCAN, on three oxides and TiCoSb, whose gaps reach 2.2 eV, it fell short of all 14 measured coefficients, typically by a third."}, "notes": ["BoltzTraP2 interpolated the bands from 69 k-points that symmetry leaves distinct, and misses further points near the edges by about 1 meV.", "Each mass is that of one parabolic band with as many holes and the same conductivity or Seebeck coefficient.", "While one sign of carrier conducts, the coefficient depends on how the relaxation time changes with energy, and not on its length. The second set of values has scattering in proportion to the density of states, which in doped crystals missed measurements by more, nearly always falling short, and sometimes had the wrong sign.", "Doping only moves the Fermi level in the static crystal's bands, which is crude at 10²¹ per cm³. Phonon drag and polarons are left out, and whether the crystal can be so doped or so heated isn't calculated.", "The remaining notes are on the crystal's structure and ground state.", "The gap in r²SCAN+rVV10 is typically 20 to 30% too narrow, by our tests."], "caution": "Some of these results are doubtful; see the notes after them.", "structure": {"cell": {"a": 5.716}, "sites": [["Ca", "3c", 0, 0.5, 0.5], ["As", "1b", 0.5, 0.5, 0.5], ["Cl", "3d", 0.5, 0, 0]], "relaxed_in": "r²SCAN+rVV10", "starting_structure": "a calculated one from the Materials Project"}, "values": {"net_doping_per_cm3": [1e+18, 1e+19, 1e+20, 1e+21], "seebeck_coefficient_microvolt_per_K": {"300 K": [464, 270, 106, 41], "600 K": [566, 369, 188, 80], "900 K": [637, 440, 252, 116]}, "seebeck_coefficient_with_scattering_by_density_of_states_microvolt_per_K": {"300 K": [406, 215, 61, 5], "600 K": [497, 300, 119, 12], "900 K": [554, 356, 167, 30]}, "conductivity_over_relaxation_time_1e18_per_ohm_m_s": {"300 K": [0.051, 0.51, 4.6, 31], "600 K": [0.044, 0.44, 4.1, 30], "900 K": [0.038, 0.38, 3.6, 28]}, "fermi_level_below_the_valence_band_top_eV": {"300 K": [-0.07, -0.01, 0.08, 0.32], "600 K": [-0.21, -0.09, 0.05, 0.3], "900 K": [-0.37, -0.19, 0.0, 0.27]}, "conductivity_mass_in_electron_masses": {"300 K": [0.55, 0.56, 0.61, 0.91], "600 K": [0.63, 0.64, 0.68, 0.94], "900 K": [0.73, 0.74, 0.77, 1.0]}, "seebeck_mass_in_electron_masses": {"300 K": [0.79, 0.8, 0.83, 1.4], "600 K": [0.88, 0.88, 0.93, 1.4], "900 K": [1.0, 1.0, 1.1, 1.4]}, "highest_power_factor_over_relaxation_time_1e10_W_per_m_K2_s": {"300 K": 5.3, "600 K": 19, "900 K": 38}, "doping_at_that_power_factor_per_cm3": {"300 K": 6e+19, "600 K": 1e+21, "900 K": 1e+21}, "seebeck_coefficient_at_that_power_factor_microvolt_per_K": {"300 K": 138, "600 K": 80, "900 K": 116}, "with_a_coefficient_of_at_least_100_microvolt_per_K": {"highest_power_factor_over_relaxation_time_1e10_W_per_m_K2_s": {"600 K": 18}, "doping_at_that_power_factor_per_cm3": {"600 K": 5e+20}, "seebeck_coefficient_at_that_power_factor_microvolt_per_K": {"600 K": 101}}, "gap_of_these_bands_eV": 2.07}, "ground_state": {"method": "r²SCAN+rVV10", "program": "our DFT code", "energy_above_hull_meV_per_atom": 0, "magnetic_order": "none"}, "repeats": [{"of": "Boltzmann transport at a constant relaxation time", "report": ["It rests on VASP's bands in r²SCAN, with spin–orbit coupling. Only the bands were repeated. Any amount by which they were moved apart is set by the first code's gaps, and is unchecked. The interpolation, the sums and what is assumed of the scattering are the same for both codes.", "The bands then have a gap of 2.09 eV.", "At the same dopings, the Seebeck coefficients in μV/K are 465, 270, 107 and 41 at 300 K; 566, 370, 188 and 81 at 600 K; 638, 441, 253 and 116 at 900 K.", "The doped conductivities over the relaxation time, in 10¹⁸/(Ω m s), are 0.051, 0.5, 4.6 and 31 at 300 K; 0.044, 0.44, 4.1 and 30 at 600 K; 0.038, 0.38, 3.6 and 28 at 900 K."], "run_times": {"this_calculation": ["BoltzTraP2, band interpolation and Boltzmann transport (7 atoms, 14 bands, 69 irreducible k-points): 7 s on 4 vCPUs (Intel Xeon).", "BoltzTraP2, band interpolation and search for valleys (7 atoms, 14 bands, 69 irreducible k-points): 4 s on 4 vCPUs (Intel Xeon)."]}}], "notes_on_the_results": {"notes": ["The bands have a gap of 2.07 eV, against a gap of 2.14 eV without spin–orbit coupling.", "Within 0.3 eV of their top, the valence bands have maxima at Γ (one valley, shared by 2 bands) and at Γ (one valley, 0.22 eV lower).", "The highest power factor is sought among the dopings of 10¹⁷ to 10²¹ per cm³ that give the coefficient the carriers' own sign, and leave the Fermi level within 0.5 eV of the gap. At 600 and 900 K it is still rising at one of those limits. At 600 K its coefficient is under 100 μV/K in size, so the carriers' own conduction of heat would leave a poor thermoelectric."]}, "run_times": {"this_property": ["Our DFT code, r²SCAN single point, 2 runs (7 atoms): 7 s (54 k-points) and 8 s (256 k-points) on 4 vCPUs (AMD EPYC).", "Our DFT code, r²SCAN single point with band energies, 2 runs (7 atoms, 54 k-points): 6 s (bands at 3 k-points) and 9 s (bands at 36 k-points) on 4 vCPUs (AMD EPYC).", "Our DFT code, r²SCAN+SOC single point with band energies (7 atoms, 54 k-points, bands at 19 k-points): 22 s on 4 vCPUs (AMD EPYC).", "Our DFT code, r²SCAN+SOC single point with band energies, 2 runs (7 atoms, 54 k-points): 9 s (bands at 28 k-points) and 11 s (bands at 46 k-points) on 16 vCPUs (AMD EPYC).", "BoltzTraP2, band interpolation and Boltzmann transport (7 atoms, 7 bands, 69 irreducible k-points): 5 s on 4 vCPUs (Intel Xeon).", "BoltzTraP2, band interpolation and search for valleys (7 atoms, 7 bands, 69 irreducible k-points): 2 s on 4 vCPUs (Intel Xeon).", "Together these used 9.3 vCPU-minutes."]}}